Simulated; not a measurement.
{"material": "amorphous Si₈₁Al₁₉ oxide", "family": "silicate glasses and oxynitrides", "design": {"base": "Si", "second": "Al", "second_percent": 19, "third": null, "third_percent": 0, "fourth": null, "fourth_percent": 0, "nitrogen": 0}, "nominal_atomic_percent": {"Al": 6.54, "O": 65.58, "Si": 27.88}, "method": "The learned potential PET-MAD-S 1.6 cooled 6 melts of about 99 atoms (starting temperature 3800 to 4400 K) at 83 to 97 K/ps, with its pressure corrected to DFT's, to 45% of their starting temperature, and then to 300 K in a few ps. r²SCAN+rVV10 then relaxed each glass's atoms and volume at 0 K. Springs kept the hot anions from pairing. So fast a quench leaves more disorder than a real glass has, and the composition may really crystallise or unmix. VASP then calculated the cells in r²SCAN+rVV10 at one k-point, without spin. A cell counts as relaxed if no force is over 0.15 eV/Å. A learned potential proposes how the ions follow a strain or a field, and directions in which it slides are pinned. That can leave one cell's modulus a fifth too high. The moduli are Voigt's averages, an upper bound. Neighbours are counted within 1.32 times the cation's usual distance to its three nearest anions, and their means are over the cations. The mean bond length averages each kind of bond's median. The formation energy is from the elements' crystals and molecules, whose runs had their own cutoff and k-meshes, with no correction. The electrons' responses are plain r²SCAN's. The spectrum is of independent electrons on a finer mesh, with the empty bands raised by HSE06's shift. Tauc's line is fitted where α is 30,000 to 200,000 per cm, and no gap is given where it ends well below the cells' lowest transitions. The index is at 633 nm, from ε∞ in a finite field, with that spectrum's dispersion.", "check_against_measurements": {"summary": "Against measurements on dense films and bulk glasses of oxides and oxynitrides, this method's mean error, and its root-mean-square error in a change, were: density 1% low and 5% (45 cases); Young's modulus 18% low and 21% (29 cases); index 1% high and 3% (34 cases); dielectric constant κ 3% low and 37% (76 cases); Tauc gap 13% low and 23% (31 cases, and 1 with no value). Over amorphous materials of all sorts, they were 1% high and 2% for 50 bond lengths, and 1% high and 13% for 53 coordination numbers. No formation energy or thermal conductivity was compared.", "properties": {"density": {"bar": "met", "least_change_taken_as_resolved": "12%"}, "Young's modulus": {"bar": "missed, with an error in a change of 21% (23% among films), against a bar of 11% and 64% for predicting no change", "least_change_taken_as_resolved": "26%"}, "refractive index": {"bar": "missed, with an error in a change of 4.1% among films, against a bar of 3.5% and 19% for predicting no change", "least_change_taken_as_resolved": "7%"}, "dielectric constant κ": {"bar": "missed, with an error in a change of 37% (45% among films), against a bar of 15% and 90% for predicting no change", "least_change_taken_as_resolved": "57%"}, "Tauc gap": {"bar": "missed, with an error in a change of 23%, against a bar of 9% and 39% for predicting no change", "least_change_taken_as_resolved": "26%"}, "mean bond length": {"bar": "missed, with an error in a change of 2.7% among films, against a bar of 2% and 22% for predicting no change", "least_change_taken_as_resolved": "4%"}, "mean coordination number": {"bar": "missed, with an error in a change of 13% (15% among films), against a bar of 10% and 69% for predicting no change", "least_change_taken_as_resolved": "17%"}}}, "density_g_per_cm3": {"mean": 2.299, "standard_error": 0.017, "cells": 6}, "youngs_modulus_gpa": {"mean": 73.914, "standard_error": 1.685, "cells": 6}, "refractive_index": {"mean": 1.484, "standard_error": 0.003, "cells": 4}, "static_dielectric_constant": {"mean": 4.17, "standard_error": 0.027, "cells": 4}, "tauc_gap_ev": {"mean": 7.013, "standard_error": 0.154, "cells": 4}, "mean_coordination": {"mean": 4.0, "standard_error": 0.023, "cells": 6}, "mean_bond_length_angstrom": {"mean": 1.64, "standard_error": 0.002, "cells": 6}, "formation_energy_ev_per_atom": {"mean": -2.993, "standard_error": 0.008, "cells": 6}, "reuss_lower_bound_on_youngs_modulus_gpa": 66.334, "neighbours": {"Al": {"O": {"number": 3.947, "median_distance_angstrom": 1.736}}, "O": {"Al": {"number": 0.386, "median_distance_angstrom": 1.736}, "Si": {"number": 1.712, "median_distance_angstrom": 1.619}}, "Si": {"O": {"number": 4.012, "median_distance_angstrom": 1.619}}}, "spectrum": {"note": "Near and below the gap it includes the defect states that so fast a quench leaves.", "photon_energy_ev": [6.0, 6.5, 7.0, 7.5, 8.0, 8.5, 9.0, 9.5, 10.0], "epsilon_2": [0.0, 0.003, 0.017, 0.051, 0.144, 0.276, 0.436, 0.656, 0.833]}, "notes_on_the_results": {"remarks": ["HSE06's highest filled and lowest empty levels at Γ, which may be a defect's, lie 6.14, 6.68, 6.16, 6.24 eV apart in the cells. It puts the six levels on each side of the gap 1.14 eV further apart, on average, than r²SCAN does.", "Tauc's line is fitted to the cells' mean r²SCAN spectrum of independent electrons, raised by that much, where α is 30,000 to 200,000 cm⁻¹. α first reaches 10,000 cm⁻¹ at 7.45 eV and 100,000 cm⁻¹ at 8.90 eV.", "The cells' own indices are 1.479, 1.487, 1.490, 1.479, and those cells' mean density is 2.286 g/cm³."]}, "run_times": ["melt and quench on the learned potential PET-MAD-S 1.6, 2 runs (96 to 99 atoms): 3,146 to 7,463 s each on 4 vCPUs (AMD EPYC, Intel Xeon).", "r²SCAN+rVV10 relaxation in VASP, 6 runs (96 to 104 atoms): 223 to 570 s each on 16 vCPUs (AMD EPYC, Intel Xeon).", "r²SCAN response to a field in VASP, 4 runs (96 to 104 atoms): 794 to 1,587 s each on 16 vCPUs (AMD EPYC, Intel Xeon).", "r²SCAN+rVV10 force constants in VASP, 4 runs (96 to 104 atoms): 397 to 493 s each on 16 vCPUs (AMD EPYC, Intel Xeon).", "r²SCAN+rVV10 elastic constants in VASP, 6 runs (96 to 104 atoms): 778 to 1,236 s each on 16 vCPUs (AMD EPYC, Intel Xeon).", "HSE06 levels in VASP, 4 runs (96 to 104 atoms): 113 to 127 s each on 16 vCPUs (AMD EPYC, Intel Xeon).", "r²SCAN optical spectrum in VASP, 4 runs (96 to 104 atoms): 377 to 621 s each on 16 vCPUs (AMD EPYC, Intel Xeon).", "r²SCAN response to a field in VASP (again, by damped steps, as the Born charges had missed their sum rule), 3 runs (96 to 104 atoms): 963 to 1,888 s each on 16 vCPUs (AMD EPYC, Intel Xeon).", "melt and quench on the learned potential PET-MAD-S 1.6 (with VASP's single points, to correct its pressure), 4 runs (96 to 104 atoms): 5,120 to 9,640 s each on 4 vCPUs (AMD EPYC)."]}